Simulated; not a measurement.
{"material": "amorphous Al₀.₇Y₀.₃O₁.₀₉N₀.₂₇ on GaN", "family": "amorphous insulators on GaN and silicon carbide", "design": {"channel": "GaN", "host": "Al", "guest": "Y", "share": 0.3, "nitrogen": 0.2}, "what": "one cell of amorphous Al₀.₇Y₀.₃O₁.₀₉N₀.₂₇", "formula": "Al35Y15N14O54", "method": "Quenched from the melt with the learned potential PET-MAD, which also gave the vibrations, and relaxed with its cell in r²SCAN (our DFT code). The gap with vibrations is from one snapshot, so its difference from the gap at rest is noisy. A gap is at Γ. It passes over one filled level for every 20 anions, and up to as many empty ones that are spread over fewer than ten atoms. The optical permittivity is from r²SCAN in VASP.", "check_against_measurements": {"summary": "Barriers for holes were compared with 18 photoemission values from three groups, mostly of simple oxides on GaN. A change of insulator within one group's values was 0.63 eV off, against 1.03 eV for predicting no change, but among the metal oxides alone it was hardly better than predicting no change. Barriers for electrons failed the same check (1.6 eV off, no better than no change), and oxynitrides, the interface's own dipole and the other properties are unchecked.", "properties": {"barrier for holes": {"bar": "missed, with an error in a change of 0.63 eV, where 0.5 was allowed and predicting no change gives 1.03", "least_change_taken_as_resolved": "0.65 eV"}}, "failed": {"barrier for electrons": "an error in a change of 1.63 eV, against a bar of 0.50 and 1.60 for predicting no change"}}, "known_limit": "Against 12 measured cases on GaN and SiC, ten of this method's conduction edges were within about 0.8 eV, as often high as low. MgO's was about 3 eV too low, and that of an oxide of Al and Ti 1.5 eV too high. So a change in the barrier for electrons between insulators was no better than predicting none.", "caveats": ["By our own rule, a cell is partly crystallised if its cations' strongest Bragg peak is over half a perfect crystal's. Glassy ones have 0.15 to 0.4 of it, and some lie between.", "The hybrid's gaps of these glasses can miss those of real films by about 2 eV either way. Silica's is 9.9 eV against a measured 8.9 (Afanas'ev and Stesmans, 2000), and MgO's barriers on GaN are 2.3 eV for holes and 0.1 for electrons, against a measured 1.2 and 2.8 (Supardan and colleagues, 2019)."], "quench_ps": 13.8, "partly_crystallised": false, "gap_ev": {"r2scan": 3.639, "hse06": 4.52, "dielectric_dependent_pbe0": 5.662, "dielectric_dependent_pbe0_with_vibrations": 5.672}, "cations": {"Al": {"anions_around": 4.286, "median_bond_angstrom": 1.83}, "Y": {"anions_around": 6.467, "median_bond_angstrom": 2.341}}, "largest_force_left_ev_angstrom": 0.021, "structure_from_learned_potential": {"lattice_angstrom": [[11.49, 0.0, 0.0], [0.0, 11.49, 0.0], [0.0, 0.0, 11.49]], "sites_fractional": [["Y", 0.7695, 0.1496, 0.0851], ["Al", 0.4974, 0.9946, 0.5036], ["Y", 0.5009, 0.2083, 0.9262], ["Al", 0.0676, 0.0852, 0.1776], ["Y", 0.551, 0.9307, 0.053], ["O", 0.5615, 0.7871, 0.716], ["O", 0.7587, 0.9766, 0.0553], ["O", 0.3491, 0.9643, 0.0896], ["O", 0.7814, 0.341, 0.4662], ["Al", 0.2907, 0.066, 0.3579], ["N", 0.9151, 0.2848, 0.928], ["Al", 0.049, 0.8344, 0.846], ["O", 0.6667, 0.4513, 0.7986], ["N", 0.1389, 0.3206, 0.8021], ["Al", 0.134, 0.4552, 0.8994], ["Al", 0.3447, 0.5212, 0.3306], ["O", 0.594, 0.9519, 0.2397], ["Al", 0.0912, 0.4402, 0.4401], ["N", 0.0986, 0.7833, 0.4027], ["Al", 0.7458, 0.9849, 0.4699], ["O", 0.3147, 0.9148, 0.3322], ["N", 0.9585, 0.203, 0.1738], ["N", 0.364, 0.4623, 0.1781], ["O", 0.2994, 0.1609, 0.737], ["O", 0.1926, 0.8253, 0.9143], ["N", 0.8427, 0.1165, 0.4748], ["Al", 0.3319, 0.1133, 0.1343], ["O", 0.67, 0.7167, 0.2837], ["Y", 0.1813, 0.1961, 0.5687], ["N", 0.6118, 0.0793, 0.434], ["O", 0.4172, 0.1424, 0.2733], ["O", 0.3714, 0.5884, 0.5112], ["Al", 0.5179, 0.5288, 0.508], ["O", 0.5645, 0.1507, 0.1149], ["O", 0.5335, 0.0316, 0.8939], ["O", 0.6437, 0.8075, 0.9447], ["O", 0.0171, 0.1304, 0.6354], ["O", 0.4688, 0.781, 0.1777], ["Al", 0.231, 0.48, 0.0972], ["Y", 0.2922, 0.7699, 0.4643], ["O", 0.0455, 0.7297, 0.7306], ["Y", 0.7561, 0.473, 0.6175], ["Y", 0.0007, 0.9694, 0.4385], ["Al", 0.9121, 0.2293, 0.5653], ["Al", 0.0591, 0.8075, 0.2447], ["Y", 0.5141, 0.3401, 0.2259], ["Al", 0.5726, 0.0964, 0.2722], ["Al", 0.529, 0.4047, 0.7313], ["Y", 0.5081, 0.5973, 0.1266], ["O", 0.2972, 0.3546, 0.6088], ["O", 0.2366, 0.4357, 0.4019], ["O", 0.4745, 0.6093, 0.9497], ["O", 0.4721, 0.5511, 0.7307], ["Al", 0.3656, 0.5501, 0.8491], ["O", 0.1615, 0.0685, 0.4422], ["N", 0.1024, 0.5545, 0.5508], ["Al", 0.152, 0.6894, 0.0186], ["Al", 0.0217, 0.6551, 0.4482], ["O", 0.0598, 0.9868, 0.8109], ["O", 0.5226, 0.0132, 0.6536], ["O", 0.4966, 0.4782, 0.3615], ["O", 0.7202, 0.8673, 0.5799], ["Al", 0.2111, 0.913, 0.0375], ["Al", 0.3206, 0.8085, 0.218], ["O", 0.7927, 0.618, 0.9391], ["Al", 0.5588, 0.8192, 0.3063], ["Al", 0.2642, 0.5018, 0.5772], ["N", 0.9197, 0.7179, 0.213], ["O", 0.9049, 0.4388, 0.1369], ["O", 0.3237, 0.6752, 0.3079], ["O", 0.6216, 0.4381, 0.1077], ["Y", 0.7581, 0.4351, 0.9732], ["O", 0.9369, 0.9022, 0.6093], ["Y", 0.8892, 0.3269, 0.3077], ["O", 0.5768, 0.4092, 0.5824], ["Al", 0.8496, 0.7746, 0.6105], ["Al", 0.9107, 0.6566, 0.835], ["N", 0.1831, 0.7969, 0.1402], ["Y", 0.8264, 0.7997, 0.0261], ["Y", 0.6167, 0.6508, 0.8273], ["O", 0.2465, 0.5526, 0.7277], ["O", 0.0079, 0.718, 0.9614], ["Al", 0.0964, 0.5905, 0.7077], ["O", 0.6298, 0.6273, 0.537], ["Al", 0.9453, 0.014, 0.7144], ["Al", 0.5917, 0.7716, 0.5693], ["O", 0.6948, 0.2277, 0.2778], ["Al", 0.7137, 0.2034, 0.435], ["N", 0.2385, 0.5621, 0.956], ["Al", 0.4358, 0.1361, 0.6623], ["O", 0.5166, 0.2455, 0.7301], ["O", 0.2108, 0.1215, 0.2293], ["O", 0.9915, 0.5129, 0.3456], ["O", 0.6938, 0.2411, 0.9242], ["Al", 0.9749, 0.5695, 0.1956], ["O", 0.3728, 0.097, 0.5112], ["O", 0.873, 0.6913, 0.4747], ["Al", 0.979, 0.3567, 0.7911], ["O", 0.8195, 0.8966, 0.3722], ["O", 0.8794, 0.8321, 0.8403], ["O", 0.0209, 0.9585, 0.2462], ["N", 0.0026, 0.5146, 0.8184], ["Y", 0.1604, 0.1383, 0.8847], ["O", 0.1182, 0.0358, 0.0387], ["N", 0.8615, 0.3124, 0.693], ["Al", 0.2899, 0.3222, 0.7578], ["O", 0.8154, 0.6524, 0.7025], ["O", 0.8126, 0.0725, 0.7708], ["Al", 0.8126, 0.7501, 0.3303], ["O", 0.1297, 0.371, 0.0385], ["O", 0.3219, 0.1853, 0.0018], ["O", 0.116, 0.5748, 0.1431], ["Al", 0.9885, 0.3172, 0.0658], ["O", 0.3959, 0.386, 0.8477], ["Y", 0.6541, 0.9409, 0.7839], ["Al", 0.8066, 0.2194, 0.818], ["O", 0.0257, 0.3049, 0.4717], ["N", 0.4983, 0.8395, 0.4581]]}, "structure_after_r2scan": {"lattice_angstrom": [[11.367, 0.094, -0.292], [0.094, 11.385, -0.122], [-0.292, -0.122, 11.703]], "sites_fractional": [["Y", 0.7603, 0.1484, 0.0904], ["Al", 0.5056, 0.9962, 0.5033], ["Y", 0.4944, 0.208, 0.9268], ["Al", 0.064, 0.0849, 0.173], ["Y", 0.5439, 0.9299, 0.0472], ["O", 0.5646, 0.7819, 0.7087], ["O", 0.7532, 0.9759, 0.0483], ["O", 0.3457, 0.9621, 0.0841], ["O", 0.7866, 0.3444, 0.4592], ["Al", 0.2899, 0.0669, 0.3518], ["N", 0.9109, 0.2972, 0.9242], ["Al", 0.0334, 0.8373, 0.8467], ["O", 0.6635, 0.4514, 0.7943], ["N", 0.1363, 0.321, 0.8063], ["Al", 0.1299, 0.454, 0.9032], ["Al", 0.343, 0.5118, 0.3225], ["O", 0.5972, 0.9482, 0.2341], ["Al", 0.1129, 0.4477, 0.4496], ["N", 0.1036, 0.7869, 0.3992], ["Al", 0.7565, 0.9832, 0.4817], ["O", 0.315, 0.9139, 0.3292], ["N", 0.9535, 0.2058, 0.1713], ["N", 0.3663, 0.4574, 0.1723], ["O", 0.3005, 0.1584, 0.7361], ["O", 0.1801, 0.8208, 0.9165], ["N", 0.8528, 0.1181, 0.4766], ["Al", 0.3335, 0.1113, 0.1328], ["O", 0.6715, 0.7098, 0.2853], ["Y", 0.1888, 0.2014, 0.5633], ["N", 0.6194, 0.0774, 0.4373], ["O", 0.4196, 0.1384, 0.275], ["O", 0.3798, 0.5867, 0.5115], ["Al", 0.5244, 0.5248, 0.4938], ["O", 0.5532, 0.1474, 0.1112], ["O", 0.5304, 0.0294, 0.8887], ["O", 0.6381, 0.8023, 0.9446], ["O", 0.0304, 0.1398, 0.6383], ["O", 0.4653, 0.7773, 0.1773], ["Al", 0.2248, 0.4764, 0.1017], ["Y", 0.2998, 0.7669, 0.4593], ["O", 0.0191, 0.7344, 0.723], ["Y", 0.7593, 0.4754, 0.615], ["Y", 0.0037, 0.9723, 0.4324], ["Al", 0.9194, 0.2367, 0.5655], ["Al", 0.0584, 0.8084, 0.2439], ["Y", 0.5128, 0.3312, 0.2193], ["Al", 0.5758, 0.0909, 0.278], ["Al", 0.5334, 0.3984, 0.719], ["Y", 0.5075, 0.5912, 0.1297], ["O", 0.292, 0.3697, 0.6228], ["O", 0.2366, 0.4217, 0.376], ["O", 0.478, 0.6057, 0.9496], ["O", 0.4479, 0.5322, 0.7265], ["Al", 0.358, 0.5437, 0.8672], ["O", 0.1609, 0.0798, 0.4304], ["N", 0.1228, 0.569, 0.5539], ["Al", 0.1443, 0.6878, 0.021], ["Al", 0.0307, 0.6599, 0.4509], ["O", 0.0527, 0.9872, 0.8103], ["O", 0.5324, 0.0118, 0.6526], ["O", 0.4995, 0.474, 0.3536], ["O", 0.7299, 0.8656, 0.5863], ["Al", 0.2033, 0.9121, 0.0372], ["Al", 0.3188, 0.8037, 0.2189], ["O", 0.7882, 0.6137, 0.935], ["Al", 0.5622, 0.8187, 0.304], ["Al", 0.3089, 0.5258, 0.6262], ["N", 0.9171, 0.719, 0.2154], ["O", 0.9022, 0.4408, 0.1419], ["O", 0.3259, 0.6693, 0.3052], ["O", 0.6196, 0.4281, 0.1067], ["Y", 0.7504, 0.4327, 0.9743], ["O", 0.9413, 0.9126, 0.6019], ["Y", 0.9031, 0.3325, 0.3138], ["O", 0.5771, 0.4068, 0.5765], ["Al", 0.8693, 0.7744, 0.6234], ["Al", 0.901, 0.6512, 0.835], ["N", 0.1778, 0.7983, 0.1393], ["Y", 0.8222, 0.7968, 0.0271], ["Y", 0.6094, 0.6489, 0.8255], ["O", 0.2445, 0.5851, 0.7504], ["O", 0.9985, 0.7177, 0.9577], ["Al", 0.0936, 0.5978, 0.7057], ["O", 0.635, 0.6227, 0.5314], ["Al", 0.9487, 0.0275, 0.7035], ["Al", 0.6031, 0.7703, 0.5667], ["O", 0.6886, 0.2167, 0.2782], ["Al", 0.7205, 0.2024, 0.4316], ["N", 0.2339, 0.5598, 0.9678], ["Al", 0.4367, 0.1293, 0.6657], ["O", 0.5112, 0.247, 0.7312], ["O", 0.2114, 0.1198, 0.2218], ["O", 0.0005, 0.5167, 0.351], ["O", 0.6913, 0.2369, 0.9239], ["Al", 0.9761, 0.5696, 0.2031], ["O", 0.3758, 0.0982, 0.5137], ["O", 0.8824, 0.694, 0.4807], ["Al", 0.9749, 0.3591, 0.7903], ["O", 0.8191, 0.8971, 0.3756], ["O", 0.8629, 0.834, 0.8395], ["O", 0.017, 0.9608, 0.2418], ["N", 0.0031, 0.5184, 0.8106], ["Y", 0.1574, 0.139, 0.8851], ["O", 0.1075, 0.0362, 0.0345], ["N", 0.8569, 0.3104, 0.6911], ["Al", 0.2866, 0.3183, 0.764], ["O", 0.8078, 0.6508, 0.7016], ["O", 0.8138, 0.0763, 0.7628], ["Al", 0.8153, 0.7491, 0.3344], ["O", 0.1239, 0.3687, 0.0391], ["O", 0.3176, 0.1816, 0.002], ["O", 0.1121, 0.576, 0.1453], ["Al", 0.9827, 0.3196, 0.0671], ["O", 0.3843, 0.382, 0.8652], ["Y", 0.6636, 0.9363, 0.7885], ["Al", 0.8024, 0.2221, 0.8168], ["O", 0.0336, 0.3171, 0.4818], ["N", 0.5073, 0.8398, 0.4538]]}, "run_times": ["r²SCAN and HSE06 on the channel's crystal in our DFT code (4 atoms): 11 s on 16 vCPUs (Intel Xeon).", "melt, quench and vibrations of the glass with PET-MAD, 6 runs (118 atoms): 1,115 to 1,264 s each on 4 vCPUs (Intel Xeon).", "r²SCAN relaxation of the glass in our DFT code, 6 runs (118 atoms): 129 to 328 s each on 16 vCPUs (AMD EPYC, Intel Xeon).", "levels of the glass in our DFT code, once with HSE06 and twice with dielectric-dependent PBE0, 6 runs (118 atoms): 166 to 237 s each on 16 vCPUs (AMD EPYC).", "melt and quench of the insulator on the channel with PET-MAD, 10 runs (301 atoms): 1,020 to 1,540 s each on 16 vCPUs (AMD EPYC, Intel Xeon).", "r²SCAN relaxation of the stack in our DFT code, 10 runs (391 atoms): 407 to 665 s each on 16 vCPUs (AMD EPYC)."]}